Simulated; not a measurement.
{"formula": "La3Si2O", "space_group": "C2/c", "property": "plasma frequency and Fermi velocity", "method": {"name": "r²SCAN", "program": "The DFT code and BoltzTraP2 26.3.1", "known_error": "In our tests on 28 metals, its plasma frequencies missed the measured ones by 13% in the median and were mostly too high, most of all in the magnets Fe and FeSn, at 1.7 and 2.6 times the measured."}, "notes": ["BoltzTraP2 interpolated the bands from 523 irreducible k-points. The sums over the Fermi surface are at 300 K, without spin–orbit coupling. The plasma frequency is Drude's, unscreened. All electrons are taken to have one mean free path λ, which isn't calculated. Correlations that make electrons heavier are left out."], "values": {"plasma_frequency_eV": 1.84, "rms_fermi_velocity_1e5_m_per_s": 2.47, "resistivity_times_mean_free_path_1e-16_ohm_m2": 37.9, "lowest_plasma_frequency_eV": 1.39, "highest_plasma_frequency_eV": 2.05, "resistivity_times_mean_free_path_along_best_axis_1e-16_ohm_m2": 31.1, "resistivity_times_mean_free_path_along_worst_axis_1e-16_ohm_m2": 62.4}, "structure": {"cell": {"a": 12.265, "b": 6.278, "c": 8.053, "beta": 101.65}, "sites": [["La", "4e", 0, 0.0947, 0.25], ["La", "8f", 0.1454, 0.3918, 0.6501], ["Si", "8f", 0.1756, 0.1297, 0.0185], ["O", "4e", 0, 0.453, 0.25]], "relaxed_in": "r²SCAN", "starting_structure": "a calculated one from the Alexandria database"}, "ground_state": {"method": "r²SCAN", "program": "dft", "energy_above_hull_meV_per_atom": 84, "magnetic_order": "none"}, "notes_on_the_results": {"notes": ["The plasma frequency is 2.05 eV at 2° from the normal to the bc plane, 2.02 along b and 1.39 at 2° from c, with a root mean square of 1.84. On their own k-mesh, these sums have 0.54 states per eV and atom at the Fermi level.", "The resistivity times λ is 31.1 × 10⁻¹⁶ Ω m² at 4° from the normal to the bc plane, 32.2 along b and 62.4 at 4° from c, with a harmonic mean of 37.9."]}, "run_times": {"this_property": ["r²SCAN single point with band energies, 5 runs (12 atoms, 180 k-points): from 18 s (bands at 82 k-points) to 28 s (bands at 523 k-points) on 16 vCPUs (AMD EPYC), summing to 1.9 min.", "BoltzTraP2, band interpolation and Boltzmann transport, 3 runs (12 atoms, 4 bands): from 3 s (216 irreducible k-points) to 4 s (82 irreducible k-points) on 4 vCPUs (AMD EPYC), summing to 10 s.", "Together these used 31 vCPU-minutes."]}}